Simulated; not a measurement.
{"series": "Mean threshold displacement energies of C", "what_changes": "the crystal", "about": "These values are gathered from the members' own records, and the series may have further members that aren't given here. A pair of members is compared in the methods that have both. The methods disagree on it if two put it in opposite orders, each by more than any stated margin, and it's otherwise too close to tell if one is within that margin. Signs are counted likewise. A percentage is null where the mean size is within the margin. Agreement between methods doesn't show that they're right.", "quantities": [{"quantity": "the mean over random directions of the threshold for any lasting damage, in eV", "methods_and_checks": ["Molecular dynamics in r²SCAN, in VASP, from rest, in cells of about 140 to 200 atoms. The damage may be among any of the crystal's elements, and not only the struck one. In tetrahedral semiconductors this method passed its check against measurements. It sets r²SCAN's least threshold for a vacancy and an interstitial, over 10 to 16 directions, against one study's least threshold for each atom, as measured by irradiation with electrons: Si in Si, 10.4 against 12.9 eV (−19%, Loferski and Rappaport, Phys. Rev. 111, 432 (1958)); Ge in Ge, 9.52 against 14.5 eV (−34%, Loferski and Rappaport, Phys. Rev. 111, 432 (1958)); C in diamond, 31.1 against 35 eV (−11%, Phys. Rev. B 14, 3690 (1976)); C in SiC (3C), 18 against 21 eV (−14%, Limoge, C. R. Physique 9, 370 (2008)); As in GaAs, 10.4 against 10 eV (+4%, Barry et al., IEEE Trans. Nucl. Sci. 37, 1726 (1990)); P in InP, 10.4 against 8 eV (+30%, Massarani and Bourgoin, Phys. Rev. B 34, 2470 (1986)); Ga in GaN, 23.7 against 19 eV (+25%, IEEE Trans. Nucl. Sci. (2002)). The median error is 19%, against a pass mark of 25%. Of the 13 pairs whose measured values differ by a factor of 1.5 or more, 11 are in the right order, against a mark of 80%, and the error in their log ratios is 32% of those ratios' size, against a mark of 50%. Our rule for an empty site was changed after InP's first results had been seen. That is 7 of the 14 atoms that were planned, and the rest were left out for their cost and their little use in chips. Indium in InP wasn't among them, as its two measurements disagree (3 to 4 eV, and 6.7), but our 10.4 eV is at least 55% over both, and with 6.7 the pairs' order would just miss its mark. Our damage may be among any element and has to last only a picosecond or less, whereas a measurement is put down to one element, and sees only defects that last far longer."], "members": [{"member": "C, bonded to 4 C, in C (diamond structure)", "note": "It's the mean of only 6 directions, with a standard error of 10%.", "r²SCAN": 39.5}, {"member": "C, bonded to 4 Si, in SiC (4H structure)", "note": "It's the mean of only 6 directions, with a standard error of 17%.", "r²SCAN": 39.1}, {"member": "C, bonded to 4 Si, in SiC (zinc blende structure)", "note": "It's the mean of only 6 directions, with a standard error of 19%.", "r²SCAN": 32.0}]}, {"quantity": "the mean over random directions of the threshold for a vacancy and an interstitial, in eV", "methods_and_checks": ["Molecular dynamics in r²SCAN, in VASP, from rest, in cells of about 140 to 200 atoms. The damage may be among any of the crystal's elements, and not only the struck one. In tetrahedral semiconductors this method passed its check against measurements. It sets r²SCAN's least threshold for a vacancy and an interstitial, over 10 to 16 directions, against one study's least threshold for each atom, as measured by irradiation with electrons: Si in Si, 10.4 against 12.9 eV (−19%, Loferski and Rappaport, Phys. Rev. 111, 432 (1958)); Ge in Ge, 9.52 against 14.5 eV (−34%, Loferski and Rappaport, Phys. Rev. 111, 432 (1958)); C in diamond, 31.1 against 35 eV (−11%, Phys. Rev. B 14, 3690 (1976)); C in SiC (3C), 18 against 21 eV (−14%, Limoge, C. R. Physique 9, 370 (2008)); As in GaAs, 10.4 against 10 eV (+4%, Barry et al., IEEE Trans. Nucl. Sci. 37, 1726 (1990)); P in InP, 10.4 against 8 eV (+30%, Massarani and Bourgoin, Phys. Rev. B 34, 2470 (1986)); Ga in GaN, 23.7 against 19 eV (+25%, IEEE Trans. Nucl. Sci. (2002)). The median error is 19%, against a pass mark of 25%. Of the 13 pairs whose measured values differ by a factor of 1.5 or more, 11 are in the right order, against a mark of 80%, and the error in their log ratios is 32% of those ratios' size, against a mark of 50%. Our rule for an empty site was changed after InP's first results had been seen. That is 7 of the 14 atoms that were planned, and the rest were left out for their cost and their little use in chips. Indium in InP wasn't among them, as its two measurements disagree (3 to 4 eV, and 6.7), but our 10.4 eV is at least 55% over both, and with 6.7 the pairs' order would just miss its mark. Our damage may be among any element and has to last only a picosecond or less, whereas a measurement is put down to one element, and sees only defects that last far longer."], "members": [{"member": "C, bonded to 4 C, in C (diamond structure)", "note": "It's the mean of only 6 directions, with a standard error of 8%.", "r²SCAN": 45.6}, {"member": "C, bonded to 4 Si, in SiC (4H structure)", "note": "It's the mean of only 6 directions, with a standard error of 21%.", "r²SCAN": 42.7}, {"member": "C, bonded to 4 Si, in SiC (zinc blende structure)", "note": "It's the mean of only 6 directions, with a standard error of 24%.", "r²SCAN": 36.1}]}]}